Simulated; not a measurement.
{"formula": "Ta2NbRh9", "space_group": "P4/mmm", "property": "optical response and colour of a metal", "method": {"name": "r²SCAN", "program": "our DFT code", "known_error": "In our tests on 21 metals, its reflectance near 633 nm missed the measured one by 4 percentage points in the median, but by 19 to 28 in copper, TiN and AuAl₂, and in an earlier test by 38 in VN."}, "notes": ["The spectrum is that of independent particles, without local fields or spin–orbit coupling. The free electrons' damping isn't calculated, but taken as 0.1 eV. The transitions between bands are smeared by 0.1 eV, and their lifetimes, which would smooth peaks and dips, are left out.", "A reflectance is a flat surface's at normal incidence, and the colour is that of its mirror reflection in daylight. They and ε are means over polarisations. The film is free-standing and has that mean ε, and the sunlight is AM1.5G. The sphere is far smaller than the wavelength, and a value for a range is a mean over photon energy. The dip is the lowest clear local minimum from 390 to 750 nm, and its place is only rough.", "The lowest plasmon is taken as the first energy at which ε₁ rises through zero with an ε₂ under 2, or under 5 if that zero is sharp. The strongest peak of energy loss can lie far higher. Over 8 eV ε₁ often grazes zero, so the plasmon can be many eV wide, and another zero could have counted. Its energy hasn't been tested against measurement."], "structure": {"cell": {"a": 3.865, "c": 11.591}, "sites": [["Ta", "2g", 0, 0, 0.3334], ["Nb", "1a", 0, 0, 0], ["Rh", "1c", 0.5, 0.5, 0], ["Rh", "2e", 0, 0.5, 0.5], ["Rh", "2h", 0.5, 0.5, 0.3335], ["Rh", "4i", 0, 0.5, 0.167]], "relaxed_in": "r²SCAN", "starting_structure": "a calculated one from the Alexandria database"}, "values": {"unscreened_plasma_energy_of_free_electrons_eV": 5.59, "least_unscreened_plasma_energy_over_polarisations_eV": 5.51, "polarisation_of_plasmon_and_onset": "none, as they are those of the mean ε", "lowest_plasmon_eV": 9.96, "interband_onset_eV": null, "reflectance_percent": {"450 nm": 63, "550 nm": 62, "633 nm": 63, "650 nm": 62}, "permittivity_at_633_nm": {"ε1": 16, "ε2": 47}, "dip_in_reflectance": {"wavelength_nm": 520, "reflectance_percent": 59}, "interband_ε2": {"0.5 eV": 11, "0.75 eV": 25, "1 eV": 46, "1.25 eV": 33, "1.5 eV": 31, "2 eV": 48, "3 eV": 41, "5 eV": 9.8}, "colour_CIELAB": {"L*": 83, "a*": 3, "b*": 0, "C*": 3}, "sunlight_absorbed_by_an_opaque_piece_percent": 38, "daylight_through_a_10_nm_film_percent": 10, "width_of_hyperbolic_range_eV": 0.0, "absorption_of_a_small_sphere_in_water_um2_per_um3": {"400 to 700 nm": 6.2, "700 to 1350 nm": 3.2}, "mean_interband_ε2_from_800_to_2500_nm": 31}, "ground_state": {"method": "r²SCAN", "program": "our DFT code", "energy_above_hull_meV_per_atom": 2, "magnetic_order": "none"}, "repeats": [{"of": "a metal's optical spectrum", "report": ["Where the record gives no value, any figure that this repeat has for it isn't a value either.", "Optical spectrum by independent particles, in VASP with r²SCAN, on the structure that r²SCAN relaxed in our DFT code, without local fields or spin–orbit coupling. It takes from our DFT code what the highest bands add to ε₁. The free electrons' damping isn't calculated, but taken as 0.1 eV. VASP smears the transitions by 0.25 eV, against 0.1 in our DFT code, so more of the lowest ones' absorption can show at 0.5 eV.", "The free electrons' plasma energy is 5.52 eV (5.8 across c and 4.9 along c). The plasmon is given for light polarised across c, where the crystal conducts best. That polarisation's ε₁ first rises through zero at 0.80 eV, but with an ε₂ of 37 that is too damped to count as a plasmon. The lowest zero that is sharp, or has little loss, is the plasmon at 9.98 eV.", "The transitions between bands give a mean ε₂ of 27 at 0.5 eV, 38 at 1 eV, 41 at 2 eV, 40 at 3 eV and 10 at 5 eV. Up to 8 eV, it has a peak of 41 at 2.0 eV. For light polarised across c, their ε₂ is already over 1 at 0.3 eV, the lowest energy that is looked at, so no onset is given. A clear window, in which it stays under 1 just above the plasmon, is looked for only where the plasmon lies under 5 eV.", "At 633 nm (1.96 eV) the mean ε is 14 + 41i, which carries no surface plasmon at this wavelength, so that the quality −ε₁/ε₂ counts as 0, and a flat surface reflects 61%, as a mean over polarisations.", "It reflects 62% at 450 nm, 62% at 550 nm and 61% at 650 nm. In daylight that is a lightness L* of 83, with a* = 1 (red is positive and green negative) and b* = −1 (yellow is positive and blue negative), for a chroma of 1.", "An opaque piece absorbs 38% of sunlight (AM1.5G), and a free film 10 nm thick, with its ε averaged over directions, would pass 10% of daylight.", "A sphere of it in water, far smaller than the wavelength, has a cross-section for absorption, in μm² for each μm³, of 6.3 from 400 to 700 nm and 3.3 from 700 to 1350 nm, as means over photon energy. It has no strong, clear peak between 0.5 and 5 eV, but rises to 38 by 5 eV. The sphere's plasmon needs ε₁ near −3.5 and a small ε₂.", "From 800 to 2500 nm the transitions between bands give a mean ε₂ of 32. Within that range their ε₂ is 27 at 0.5 eV, 28 at 0.75 eV, 38 at 1 eV, 36 at 1.25 eV and 33 at 1.5 eV.", "Between 0.3 and 8 eV, ε₁ has opposite signs for two polarisations over no range that is 0.05 eV wide, so it isn't hyperbolic.", "These values are from the mean of the spectra on several k-meshes, whose plasma energies are 5.4, 5.5 and 5.6 eV."]}], "notes_on_the_results": {"notes": ["The free electrons' plasma energy is 5.59 eV (5.6 across c and 5.5 along c). The mean ε₁ first rises through zero at 0.72 eV, but with an ε₂ of 31 that is too damped to count as a plasmon. The lowest zero that is sharp, or has little loss, is the plasmon at 9.96 eV.", "Up to 8 eV, the mean ε₂ of the transitions between bands has local peaks of 46 at 1.0 eV, 48 at 2.0 eV and 41 at 2.9 eV. It is already over 1 at 0.3 eV, the lowest energy that is looked at, so no onset is given. A clear window, in which it stays under 1 just above the plasmon, is looked for only where the plasmon lies under 5 eV.", "The absorption of a small sphere of it in water has no strong, clear peak between 0.5 and 5 eV, but rises to 38 μm² per μm³ by 5 eV. The sphere's plasmon needs ε₁ near −3.5 and a small ε₂."]}, "run_times": {"this_property": ["Our DFT code, r²SCAN single point with independent-particle optics (12 atoms, 384 k-points, 192-point k-mesh for the optics, 212 bands, k·p interpolation between the k-points): 4.4 min on 4 vCPUs (AMD EPYC)."]}}